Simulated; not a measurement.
{"formula": "Ni3SiB", "space_group": "C2/m", "property": "plasma frequency and Fermi velocity", "method": {"name": "r²SCAN", "program": "The DFT code and BoltzTraP2 26.3.1", "known_error": "In our tests on 28 metals, its plasma frequencies missed the measured ones by 13% in the median and were mostly too high, most of all in the magnets Fe and FeSn, at 1.7 and 2.6 times the measured."}, "notes": ["BoltzTraP2 interpolated the bands from 614 irreducible k-points. The sums over the Fermi surface are at 300 K, without spin–orbit coupling. The plasma frequency is Drude's, unscreened. All electrons are taken to have one mean free path λ, which isn't calculated. Correlations that make electrons heavier are left out."], "values": {"plasma_frequency_eV": 3.29, "rms_fermi_velocity_1e5_m_per_s": 3.83, "resistivity_times_mean_free_path_1e-16_ohm_m2": 18.9, "lowest_plasma_frequency_eV": 2.47, "highest_plasma_frequency_eV": 4.15, "resistivity_times_mean_free_path_along_best_axis_1e-16_ohm_m2": 12.8, "resistivity_times_mean_free_path_along_worst_axis_1e-16_ohm_m2": 31.2}, "structure": {"cell": {"a": 11.554, "b": 2.818, "c": 6.052, "beta": 95.5}, "sites": [["Ni", "4i", 0.0532, 0, 0.2063], ["Ni", "4i", 0.2543, 0, 0.8018], ["Ni", "4i", 0.3941, 0, 0.4473], ["Si", "4i", 0.4009, 0, 0.0806], ["B", "4i", 0.2089, 0, 0.4395]], "relaxed_in": "r²SCAN", "starting_structure": "a calculated one from the Alexandria database"}, "ground_state": {"method": "r²SCAN", "program": "dft", "energy_above_hull_meV_per_atom": 65, "magnetic_order": "none"}, "notes_on_the_results": {"notes": ["The plasma frequency is 4.15 eV at 22° from [10−1], 3.02 at 12° from [101] and 2.47 along b, with a root mean square of 3.29. On their own k-mesh, these sums have 0.28 states per eV and atom at the Fermi level.", "The resistivity times λ is 12.8 × 10⁻¹⁶ Ω m² at 29° from c, 20.8 at 6° from [101] and 31.2 along b, with a harmonic mean of 18.9."]}, "run_times": {"this_property": ["r²SCAN single point with band energies, 3 runs (10 atoms, 540 k-points): from 9 s (bands at 213 k-points) to 12 s (bands at 614 k-points) on 16 vCPUs (AMD EPYC), summing to 31 s.", "BoltzTraP2, band interpolation and Boltzmann transport, 2 runs (10 atoms, 4 bands): 4 s (213 irreducible k-points) and 4 s (614 irreducible k-points) on 4 vCPUs (AMD EPYC).", "Together these used 8.8 vCPU-minutes."]}}